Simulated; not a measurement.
{"formula": "CuTi2S4", "space_group": "R-3m", "property": "plasma frequency and Fermi velocity", "method": {"name": "r²SCAN", "program": "The DFT code and BoltzTraP2 26.3.1", "known_error": "In our tests on 28 metals, its plasma frequencies missed the measured ones by 13% in the median and were mostly too high, most of all in the magnets Fe and FeSn, at 1.7 and 2.6 times the measured."}, "notes": ["BoltzTraP2 interpolated the bands from 826 irreducible k-points. The sums over the Fermi surface are at 300 K, without spin–orbit coupling. The plasma frequency is Drude's, unscreened. All electrons are taken to have one mean free path λ, which isn't calculated. Correlations that make electrons heavier are left out.", "These are the figures of the magnetic order that is given, and can change much with that order.", "The remaining notes are on the crystal's structure and ground state.", "A real form can lie above another if it is made at high pressure or temperature. DFT can also misrank two forms, as r²SCAN puts rutile above anatase, and hcp Co above bcc.", "Without a U, r²SCAN can turn an insulating sulfide or selenide with moments into a metal, as r²SCAN did GaV₄S₈ in our tests, though most such metals had no gap in HSE06 either.", "r²SCAN can give a metal moments that are too large, or that the real one lacks, and can choose the wrong order."], "caution": "The crystal's structure or ground state is in some doubt; see the notes after the results.", "values": {"plasma_frequency_eV": 1.35, "rms_fermi_velocity_1e5_m_per_s": 1.71, "resistivity_times_mean_free_path_1e-16_ohm_m2": 49.9, "lowest_plasma_frequency_eV": 1.2, "highest_plasma_frequency_eV": 1.42, "resistivity_times_mean_free_path_along_best_axis_1e-16_ohm_m2": 46.1, "resistivity_times_mean_free_path_along_worst_axis_1e-16_ohm_m2": 59.9, "spin_polarisation_of_current_percent": 73}, "structure": {"cell": {"a": 7.022, "c": 34.694}, "sites": [["Cu", "6c", 0, 0, 0.1465], ["Cu", "6c", 0, 0, 0.3127], ["Ti", "3a", 0, 0, 0], ["Ti", "3b", 0, 0, 0.5], ["Ti", "18h", 0.1662, 0.8338, 0.2511], ["S", "6c", 0, 0, 0.2115], ["S", "6c", 0, 0, 0.3767], ["S", "18h", 0.1593, 0.8407, 0.5422], ["S", "18h", 0.1603, 0.8397, 0.9563]], "relaxed_in": "r²SCAN", "starting_structure": "a measured one from the Crystallography Open Database"}, "ground_state": {"method": "r²SCAN", "program": "dft", "energy_above_hull_meV_per_atom": 22, "magnetic_order": "ferromagnetic", "kind_of_order_is_decided_in_this_method": false}, "notes_on_the_results": {"notes": ["The plasma frequency is 1.42 eV in the ab plane and 1.20 along c, with a root mean square of 1.35.", "The resistivity times λ is 46.1 × 10⁻¹⁶ Ω m² in the ab plane and 59.9 along c, with a harmonic mean of 49.9.", "The mean plasma frequency is 1.25 eV for the majority spin and 0.50 eV for the minority spin, which add in squares. In these sums the two spins have 0.39 and 0.03 states per eV and atom, with root-mean-square velocities of 1.64 and 2.51 × 10⁵ m/s. With one relaxation time, the current's spin polarisation is 73%, in favour of the majority spin.", "The remaining notes are on the crystal's structure and ground state.", "The crystal lies 22 meV per atom above another structure of this formula, a measured one (COD 4311684) in space group Fd-3m.", "The magnetic order is undecided, since the lowest states are too close to rank with confidence."]}, "run_times": {"this_property": ["r²SCAN single point with band energies, 16 runs (28 atoms, 196 k-points, spin-polarised): from 43 s (bands at 28 k-points) to 3.7 min (bands at 276 k-points) on 16 vCPUs (AMD EPYC), summing to 29 min.", "BoltzTraP2, band interpolation and Boltzmann transport, 5 runs (28 atoms, 19 bands): from 7 s (28 irreducible k-points) to 12 s (826 irreducible k-points) on 4 vCPUs (AMD EPYC), summing to 41 s.", "Together these used 7.8 vCPU-hours."]}}